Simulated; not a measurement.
{"formula": "La2Zn3Ga5", "space_group": "Ibam", "property": "relaxed structure and formation energy", "method": {"name": "r²SCAN", "program": "dft", "known_error": "On alloys and other crystals with few anions or none in our tests, it missed measured formation enthalpies by 0.05 eV per atom and volumes by 1.5% on average. Its competing phases and elements may have used any of our builds. Put on one zero, their energies agreed within 0.13 meV per atom in nine of ten, but about one magnetic run in fifty ended in another state."}, "notes": ["A learned potential took the relaxation's first steps, and DFT finished it. No distortion of lower symmetry was looked for, except any that an order of spins or orbitals brings, so the crystal may be unstable against one.", "The hull is built from a list of measured and predicted phases of these elements, in the same method. Most of those were relaxed by a learned potential and then loosely by DFT, which in a few left the potential's cell as it was.", "The states at the Fermi level are averaged over about 0.1 eV.", "A label such as Zn1 counts that element's sites, in the structure's order.", "The formation energy is relative to double hcp La, hcp Zn and α-Ga.", "Our list of phases has no other structure of this formula, so none was compared."], "structure": {"cell": {"a": 10.486, "b": 12.245, "c": 6.112}, "sites": [["La", "8j", 0.2469, 0.3746, 0], ["Zn", "4a", 0, 0, 0.25], ["Zn", "8j", 0.1286, 0.6266, 0], ["Ga", "4b", 0.5, 0, 0.25], ["Ga", "8g", 0, 0.2459, 0.25], ["Ga", "8j", 0.1366, 0.121, 0]], "relaxed_in": "r²SCAN", "before_relaxation": {"source": "a calculated one from the Alexandria database", "space_group": "Ibam", "cell": {"a": 10.58, "b": 12.347, "c": 6.145}, "sites": [["La", "8j", 0.2475, 0.3745, 0], ["Zn", "4a", 0, 0, 0.25], ["Zn", "8j", 0.1291, 0.6267, 0], ["Ga", "4b", 0.5, 0, 0.25], ["Ga", "8g", 0, 0.246, 0.25], ["Ga", "8j", 0.1376, 0.1204, 0]]}}, "values": {"formation_energy_eV_per_atom": -0.589, "energy_above_hull_meV_per_atom": 0, "cohesive_energy_eV_per_atom": 3.24, "band_gap_eV": 0.0, "states_at_fermi_level_per_eV_per_atom": 0.24, "unenhanced_sommerfeld_coefficient_mJ_per_K2_per_mol_of_atoms": 0.57, "density_g_per_cm3": 6.96, "volume_Å3_per_atom": 19.62, "magnetic_order": "none", "dimensions_of_bonding": 3, "is_polar": false, "nearest_neighbours_Å": {"Zn–Ga": 2.46, "La–Ga": 3.25}, "neighbours": {"La": "10 Ga at 3.25 to 3.40 Å and 6 Zn at 3.30 to 3.43 Å", "Zn1": "6 Ga (4 at 2.57 and 2 at 3.01 Å), 2 Zn at 3.06 Å and 4 La at 3.43 Å [distorted cuboctahedron]", "Zn2": "5 Ga (1 at 2.46, 2 at 2.56 and 2 at 2.57 Å) and 4 La (2 at 3.30, 1 at 3.31 and 1 at 3.32 Å)", "Ga1": "4 Zn at 2.56 Å, 4 Ga (2 at 3.06 and 2 at 3.11 Å) and 4 La at 3.38 Å [distorted cuboctahedron]", "Ga2": "3 Zn (2 at 2.57 and 1 at 3.01 Å), 5 Ga (2 at 2.59, 2 at 3.06 and 1 at 3.11 Å) and 4 La (2 at 3.39 and 2 at 3.40 Å) [distorted cuboctahedron]", "Ga3": "3 Zn (1 at 2.46 and 2 at 2.57 Å), 2 Ga at 2.59 Å and 4 La (1 at 3.25, 2 at 3.29 and 1 at 3.31 Å)"}, "lowest_mixture_of_other_formulas": [{"formula": "LaZn2Ga2", "space_group": "I4/mmm", "share_of_atoms": 0.5, "formation_energy_eV_per_atom": -0.59, "structure_is_from": "Alexandria"}, {"formula": "LaZnGa3", "space_group": "I4mm", "share_of_atoms": 0.5, "formation_energy_eV_per_atom": -0.589, "structure_is_from": "Alexandria"}], "energy_above_that_mixture_meV_per_atom": 0}, "notes_on_the_results": {"notes": ["The relaxed crystal is itself among the listed phases, one from Alexandria.", "No lower state came from starting with parallel spins.", "Its electrons could fill whole bands, but these overlap the next by at least 0.98 eV."]}, "run_times": {"relaxation_and_ground_state": ["The learned potential PET-MAD, first guess at the structure, which DFT may not use (20 atoms): 14 s on 4 vCPUs (AMD EPYC).", "r²SCAN single point, 3 runs (20 atoms): from 14 s (96 k-points, light settings) to 53 s (96 k-points, spin-polarised, light settings) on 4 vCPUs (Intel Xeon), summing to 82 s.", "r²SCAN single point, 2 runs (20 atoms): 20 s (256 k-points) and 29 s (96 k-points, spin-polarised, light settings) on 16 vCPUs.", "r²SCAN relaxation (20 atoms, 96 k-points, 5 steps): 18 s on 16 vCPUs (AMD EPYC).", "r²SCAN single point with band energies (20 atoms, 144 k-points, bands at 117 k-points): 23 s on 16 vCPUs (AMD EPYC).", "Together these used 30 vCPU-minutes."]}}